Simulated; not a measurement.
{"step": "CHCHCHCCH* → CHCCHCHC* + H*", "face": "Cu(111)", "about": "Part of a network of reactions for the thermal atomic layer deposition of Cu on itself. The slab was cut from the crystal at rev-vdW-DF2's lattice (a = 3.608 Å), and is 6.2 Å thick, with its lowest 50% of atoms held. In rev-vdW-DF2's tests of this slab with Cl, CO and an adatom, a finer k-mesh than the energies' moved an energy of adsorption by up to 0.02 eV (1.4%), a wider cell (where the site was the same) by 0.03 eV (2.2%), and more held layers by 0.04 eV (3.0%), where the percentages are of those energies' mean size.", "method": "Plane-wave PAW DFT in our DFT code. rev-vdW-DF2 made the structures and vibrations, from starts that learned potentials proposed, and r²SCAN+rVV10, optB88-vdW and RPBE are single points on those structures. optB88-vdW is close kin to rev-vdW-DF2, so their agreement shows little, and RPBE has no dispersion, so it binds large fragments too weakly. A star marks what is adsorbed. Each fragment is alone in its cell on a clean face, where a film that grows is crowded and rough. Energies are electronic, with no zero-point energy unless they say so. The slab is Cu64, with its lowest 32 atoms held, in a cell of 0.90 nm² by 22.5 Å, with a dipole correction. Its k-mesh is 2×2 shifted for structures and 4×4 shifted for energies, which are extrapolated from a Gaussian smearing of 0.2 eV. Each energy had a search for lower electronic states. rev-vdW-DF2's also tested for a magnet, and the other methods have spin only where it found one. Wavenumbers are with the slab held still, so by the reduced mass the stretch of a bond to one of its atoms is too low, by up to about half where that atom is much the lighter. Reactants and products are each at their lowest found, and apart, from runs that aren't among those timed here. Atoms count as bonded within 1.22 times the sum of their covalent radii plus 0.1 Å, and hollows of different stacking aren't told apart.", "search": "The learned potential PET-MAD began 18 scans and 40 guesses with the bonds half made, and refined the lowest, which it also tried at 24 other places. Another learned potential climbed from 32 copies of the lowest tops. DFT tried 2 of the lowest paths, and a lower one may exist. Moves between sites and conformers are taken to be faster than the step. One calculator jumped between all these structures, which is the likely cause of any warning on its trajectory's energy.", "known_errors": ["Against 15 barriers of small molecules on Ru, Rh, Ir and NiAl, derived from measurements (three are those of functionals that match molecular beams, one of them RPBE), the mean absolute error was 0.41 eV (46% of the mean size) in rev-vdW-DF2, 0.50 (55%) in r²SCAN+rVV10, 0.35 (39%) in optB88-vdW and 0.16 (18%) in RPBE. On average rev-vdW-DF2 put the 7 from the gas 0.56 eV (77%) too low, the 5 splittings on the surface 0.29 eV (31%) too low and the 3 recombinations 0.28 eV (22%) too high. In rev-vdW-DF2, 29 differences between them of over 0.2 eV (0.87 on average) were 58% off, and 86% had the right sign. So rev-vdW-DF2 missed our pass mark (0.2 eV and 25%, with differences under 50% off and 85% right in sign). RPBE met it. Trends between faces are barely tested. No measured case had a halogen, a precursor or a large ligand, or was on Mo or a silicide.", "A random 162 steps were searched again on PET-MAD alone, about three times as hard and from another seed. In rev-vdW-DF2 its top was over 0.1 eV lower (about 14% of a typical barrier) in 24, and that much higher in 11. Only 10 of the lower ones were converged saddles that lead to the products, and those were at most 0.5 eV lower.", "As a test of the program alone, VASP made r²SCAN+rVV10 single points on the same structures for 1099 steps of smaller fragments without spin. Its barriers differed from our DFT code's by a mean 0.004 eV (0.6% of their mean size), and by at most 0.03."], "outcome": "The top is a saddle that was converged on DFT's forces, with a negative curvature along its mode. DFT relaxations from its two sides gave the structures before and after it. Those could stop at 0.05 eV/Å, so either may be a shelf and no true minimum.", "top_above_the_reactants_eV": {"rev-vdW-DF2": 1.09, "r²SCAN+rVV10": 1.09, "optB88-vdW": 1.16, "RPBE": 1.18, "range": "0.09 eV, 8% of their mean size (0.07 eV without RPBE)"}, "reaction_energy_eV": {"rev-vdW-DF2": 0.46, "r²SCAN+rVV10": 0.4, "optB88-vdW": 0.51, "RPBE": 0.52, "range": "0.12 eV, 25% of their mean size (0.11 eV without RPBE)", "signs": "agree"}, "rates": {"about": "By transition-state theory, at kT/h over the highest in free energy of the top and the two sides, with no tunnelling, diffusion or count of equivalent paths. Where two fragments meet, a constant is per site, and is to be multiplied by both coverages. The adsorbate's atoms vibrate harmonically on a rigid slab, with imaginary modes and those under 50 cm⁻¹ raised to that, which understates the entropy of what is loosely bound.", "°C": [200, 300, 400], "forward": {"rev-vdW-DF2_zero_point_change_to_the_top_eV": -0.16, "rev-vdW-DF2_prefactor_over_the_top_at_300_°C_per_s": "5.1e+12", "log10_rate_constant_per_s": {"rev-vdW-DF2": [2.7, 4.5, 5.8], "r²SCAN+rVV10": [2.8, 4.6, 5.8], "optB88-vdW": [2.0, 3.9, 5.3], "RPBE": [1.8, 3.8, 5.1], "range": [1.0, 0.8, 0.7], "range_without_RPBE": [0.8, 0.7, 0.5]}}, "backward": {"rev-vdW-DF2_zero_point_change_to_the_top_eV": -0.05, "rev-vdW-DF2_prefactor_over_the_top_at_300_°C_per_s": "1.3e+13", "log10_rate_constant_per_s": {"rev-vdW-DF2": [6.9, 8.1, 8.9], "r²SCAN+rVV10": [6.3, 7.5, 8.4], "optB88-vdW": [6.7, 7.9, 8.7], "RPBE": [6.5, 7.7, 8.6], "range": [0.6, 0.6, 0.5], "range_without_RPBE": [0.6, 0.6, 0.5]}}}, "in_rev-vdW-DF2": {"apart": {"CHCHCHCCH*": "C to 3 Cu (×3)", "CHCCHCHC*": "C to 3 Cu (×3)", "H*": "H to 3 Cu"}, "along_the_path": {"before": {"eV_against_the_top_on_the_structures_mesh": -1.05, "parting_C8–H9_Å": 1.11, "bonded": "C to 3 Cu (×3)"}, "top": {"eV_against_the_top_on_the_structures_mesh": 0.0, "parting_C8–H9_Å": 1.86, "bonded": "C to 3 Cu (×3); H to 2 Cu"}, "after": {"eV_against_the_top_on_the_structures_mesh": -0.48, "parting_C8–H9_Å": 2.89, "bonded": "C to 3 Cu (×3); H to 3 Cu"}}, "at_the_top": {"bonds_to_the_slab_Å": {"C1–Cu(s)": [2.08, 2.08, 2.08], "C3–Cu(s)": [2.07, 2.19, 2.2], "C8–Cu(s)": [1.95, 1.96, 1.98], "H9–Cu(s)": [1.64, 1.79]}, "own_bonds_Å": {"C1–H2": 1.1, "C1–C3": 1.39, "C3–C4": 1.44, "C4–H5": 1.1, "C4–C6": 1.39, "C6–H7": 1.1, "C6–C8": 1.41}, "bader_charge_e": -1.19, "bader_charges_e": {"C1": -0.41, "H2": 0.06, "C3": -0.31, "C4": 0.0, "H5": 0.03, "C6": -0.01, "H7": 0.05, "C8": -0.49, "H9": -0.12}, "work_function_eV": {"clean": 5.02, "with_it": 4.43}, "d_band_centre_of_the_bonded_atoms_when_clean_eV": -2.44, "largest_move_of_a_slab_atom_Å": 0.17, "wavenumbers_cm-1": "747i 113 175 254 273 299 343 358 362 461 510 566 678 710 750 869 935 1040 1117 1124 1256 1280 1380 1389 2957 3016 3044", "structure_Å": "C1 0.00 0.00 1.51; H2 0.51 0.30 2.44; C3 -1.20 -0.70 1.57; C4 -1.92 -1.14 2.73; H5 -1.52 -0.92 3.73; C6 -3.10 -1.85 2.59; H7 -3.63 -2.23 3.47; C8 -3.62 -2.06 1.29; H9 -4.87 -3.43 1.21; Cu(s) 0.21 -1.51 0.09; Cu(s) -1.21 0.92 0.09; Cu(s) 1.33 0.77 0.11; Cu(s) -2.33 -1.37 -0.04; Cu(s) -3.67 -3.64 0.12; Cu(s) -4.98 -1.31 0.12; Cu(s) -6.23 -3.62 0.07"}}, "run_times": ["a search for a fragment's poses with the learned potential PET-MAD (73 atoms): 770 s on 16 vCPUs (Intel Xeon).", "a search for a step's saddles with the learned potential PET-MAD (73 atoms): 1,735 s on 16 vCPUs (Intel Xeon).", "rev-vdW-DF2 search for a saddle and its ends in our DFT code, with the learned potential PET-MAD choosing the steps (73 atoms): 489 s on 16 vCPUs (AMD EPYC).", "rev-vdW-DF2 relaxation of a slab in our DFT code (64 atoms): 33 s on 16 vCPUs (AMD EPYC).", "rev-vdW-DF2 single point on a slab in our DFT code, with a search for lower electronic states, 3 runs (64 to 73 atoms): 61 to 583 s each on 16 vCPUs (AMD EPYC, Intel Xeon).", "r²SCAN+rVV10 single point on a slab in our DFT code, with a search for lower electronic states, 2 runs (64 to 73 atoms): 156 to 159 s each on 16 vCPUs (AMD EPYC).", "optB88-vdW single point on a slab in our DFT code, with a search for lower electronic states, 2 runs (64 to 73 atoms): 51 to 232 s each on 16 vCPUs (AMD EPYC, Intel Xeon).", "RPBE single point on a slab in our DFT code, with a search for lower electronic states, 2 runs (64 to 73 atoms): 42 to 98 s each on 16 vCPUs (AMD EPYC).", "searches for saddles and their ends with a learned potential, and not DFT (73 atoms): 10 s on one shared H100.", "rev-vdW-DF2 force constants of an adsorbate by finite differences in our DFT code, 2 runs (73 atoms): 315 to 733 s each on 16 vCPUs (AMD EPYC, Intel Xeon)."]}